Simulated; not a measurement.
{"formula": "AcSnRuO6", "space_group": "P-31c", "property": "effective masses", "method": {"name": "r²SCAN without spin–orbit coupling or phonons, as the bare bands' conductivity masses, averaged over each edge's carriers at 300 K", "program": "The DFT code and BoltzTraP2 26.3.1"}, "notes": ["A carrier's mass is the harmonic mean over directions.", "The distance to the next band is the least at one k-point, among the states within 0.1 eV of the edge.", "The masses are averaged over magnetic domains.", "Spin–orbit coupling on its heavy atoms can change the masses markedly.", "The moments are held in their order, which a real crystal may have lost at 300 K. Another order, even of nearly the same energy, can halve or double a heavy mass.", "The remaining notes are on the crystal's structure and ground state.", "The magnetic orders were compared without spin–orbit coupling, which is strong on Ru, and can change which is lowest.", "r²SCAN can choose the wrong magnetic order, or give one to a crystal that really has none."], "caution": "Some of these results are doubtful; see the notes after them.", "structure": {"cell": {"a": 5.326, "c": 10.699}, "sites": [["Ac", "2b", 0, 0, 0], ["Sn", "2c", "1/3", "2/3", 0.25], ["Ru", "2d", "2/3", "1/3", 0.25], ["O", "12i", 0.0153, 0.3817, 0.6464]], "relaxed_in": "r²SCAN", "starting_structure": "a calculated one from the Alexandria database"}, "values": {"electron_mass_mₑ": 3.7, "electron_masses_by_direction_mₑ": {"in the ab plane": 2.6, "along c": 23}, "electron_density_of_states_mass_mₑ": 5.8, "effective_density_of_conduction_states_at_300_K_per_cm3": 3.5e+20, "distance_to_the_next_conduction_band_of_its_spin_eV": 0.0, "hole_mass_mₑ": 3.4, "hole_masses_by_direction_mₑ": {"in the ab plane": 3.4, "along c": 3.3}, "hole_density_of_states_mass_mₑ": 4.0, "effective_density_of_valence_states_at_300_K_per_cm3": 2e+20, "distance_to_the_next_valence_band_of_its_spin_eV": 0.0}, "ground_state": {"method": "r²SCAN", "program": "dft", "energy_above_hull_meV_per_atom": 0, "magnetic_order": "antiferromagnetic"}, "notes_on_the_results": {"notes": ["The gap of these bands, 1.36 eV, is well under HSE06's, 2.68, so their edges may be other states than the real ones, or have other shapes.", "The magnetic cell is twice as large as the crystal's primitive cell. That folds the bands, so the next band can be the same one, brought from another wavevector.", "The remaining notes are on the crystal's structure and ground state.", "Without a U, the gap in r²SCAN of a compound with moments on an open d shell can be several times too narrow."], "on_the_method": {"known_error": "We have no test on magnets or on bands as narrow as its electrons' and holes', whose masses depend strongly on the functional, and whose real carriers often hop as small polarons."}}, "run_times": {"this_property": ["r²SCAN single point with band energies, 5 runs (36 atoms, 96 k-points, spin-polarised): from 2.7 min (bands at 36 k-points) to 12 min (bands at 320 k-points) on 16 vCPUs, summing to 32 min.", "BoltzTraP2, band interpolation and Boltzmann transport (36 atoms, 24 bands, 467 irreducible k-points): 8 s on 4 vCPUs (AMD EPYC).", "Together these used 8.6 vCPU-hours."]}}